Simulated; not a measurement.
{"title": "AlCl₃(g) → AlCl₂* + Cl*, at an atom of a step's edge and the lower terrace's nearest (bare Si and bare C) on otherwise H-covered 4H-SiC(000-1) with bilayer steps", "sort": "dissociative adsorption", "process": "epitaxy on 4H-SiC from the vapour, or its doping, pretreatment or contamination", "equation": "AlCl₃(g) → AlCl₂* + Cl*", "surface": "H-covered 4H-SiC(000-1) with bilayer steps: the face that ends in C, with a strip of the top bilayer, four zigzag chains wide, that runs along ⟨11-20⟩ and repeats every eight. The slab is two atomic layers thinner between the strips. The site is at the edge that ends in atoms with one dangling bond each. At the other edge, a top atom of Si is bonded to the lower terrace, and one of C bears two H. The terraces are far narrower than an off-axis wafer's, and only one of the polytype's two sorts of bilayer is on top. Each dangling bond bears H, except at the reacting site. The site is an atom of a step's edge and the lower terrace's nearest (Si and C), which are bare. What it costs to uncover a site isn't counted. In the equation, * marks a group on the surface.", "molecules": ["aluminium trichloride"], "series": [{"series": "dissociative adsorption, as the reaction changes (crystal: 4H-SiC; face: (000-1) with bilayer steps; cover of the other sites: H; at an atom of a step's edge and the lower terrace's nearest (bare Si and bare C))", "what_changes": "the reaction", "here": "AlCl₃(g) → AlCl₂* + Cl*"}, {"series": "dissociative adsorption, as the face changes (reaction: AlCl₃(g) → AlCl₂* + Cl*; crystal: 4H-SiC; cover of the other sites: H; site: an atom of a step's edge and the lower terrace's nearest)", "what_changes": "the face", "here": "(000-1) with bilayer steps, at an atom of a step's edge and the lower terrace's nearest (bare Si and bare C)"}, {"series": "dissociative adsorption, as the site changes (reaction: AlCl₃(g) → AlCl₂* + Cl*; crystal: 4H-SiC; face: (000-1) with bilayer steps; cover of the other sites: H)", "what_changes": "the site", "here": "at an atom of a step's edge and the lower terrace's nearest (bare Si and bare C)"}], "method": {"slab": "The slab has 6 atomic layers, and was built at the bulk's r²SCAN+rVV10 lattice constants. Its lowest two layers are held, as is the underside's ending of H. The top's reconstruction and cover were chosen, and weren't tested against others. For this record DFT relaxed all but the 96 held atoms of the slab's 230 (Si₈₀C₈₀H₇₀), in a periodic cell of 12.30 by 21.30 Å at 90° (2.62 nm²) that is 22.5 Å high.", "dft": "Plane-wave PAW DFT in our DFT code, with a cutoff of 510 eV (around which the plane waves fade out), the single k-point (0.25, 0.25), Gaussian smearing of 0.02 eV and a dipole correction. Each gas is one molecule in a box, at the same cutoff. Structures were converged on r²SCAN+rVV10's own forces, to 0.03 eV/Å unless a doubt says otherwise, by our optimiser, in which a learned potential only chooses the next point. Each energy is then a single point with a search for lower electronic states, magnetic ones included. The values in HSE06-D3(BJ), rev-vdW-DF2 and RPBE are such single points on r²SCAN+rVV10's structures, and not those methods' own minima or saddles. RPBE has no dispersion term, so can put a state that dispersion binds, as it does a large adsorbed molecule, far too high.", "search": "Paths were searched with the potential PET-MAD (PET-MAD-S 1.6, learned from r²SCAN without spin), with D3(BJ) added. From 2 choices of reacting atoms it relaxed 80 poses with the bonds half made, tried to climb from 2 of them to saddles, and drove the bonds from 26 other starts, and found 26 paths, repeats included. The choices were of these sorts: AlCl₂ goes to the Si atom and Cl to the C atom; AlCl₂ goes to the C atom and Cl to the Si atom. DFT puts this surface lowest with opposed spins on its two bare atoms, but the potential knows no spin and searched on the closed shell's structure, so a radical's route could have been missed. One of the lowest paths was then tried in DFT. A lower path, or another reaction altogether, may exist. Any barrier between the gas and the path's start wasn't searched for in DFT.", "zero_point_terms": "They are harmonic, from the vibrations of 14 atoms at and around the reacting bonds, with all the others held. Each is for r²SCAN+rVV10's own states, and needn't suit a method whose value is between others."}, "known_errors": ["This sort of step missed our check against measurements. Against 3 measured activation energies of hydrides' and HCl's sticking on Si(001) and Ge(001), with zero-point terms added and the lowest of our mechanisms for each, r²SCAN+rVV10 was off by 0.33 eV on average (98% of their mean size), and too low in each. On the same structures the error was 0.26 eV (77%) in HSE06-D3(BJ), 0.21 eV (62%) in rev-vdW-DF2, 0.19 eV (57%) in RPBE. An apparent activation energy of sticking is only a rough measure of the saddle's energy from the gas.", "In 94 random steps of this kind, a second search with two to four times the tries found a path more than 0.1 eV lower, or one with no barrier, in 6, where barriers averaged 1.0 eV. Six slower ones hadn't ended, and neither search can find a mechanism that wasn't among its routes.", "On our structures, mostly of non-metals, VASP's single points repeated 133 of r²SCAN+rVV10's barriers to 0.008 eV on average (1% of their mean size), and 159 reaction energies to 0.012 eV (1%). A finer k-mesh moved such values by under 0.01 eV on average (under 1%), and by 0.17 eV at most.", "Energies are electronic ones, extrapolated to no smearing, with no zero-point, thermal or entropy terms and no spin–orbit coupling. They hold for this slab and coverage, and the slab's size wasn't varied for this case."], "reacting_bonds": {"site_and_mechanism": "AlCl₂ goes to the C atom and Cl to the Si atom", "bonds_to_form": ["Al231–C42", "Cl232–Si19"], "bonds_to_break": ["Al231–Cl232"]}, "outcome": "No stable product was found. The atoms were dragged into the product's bonding, and fell out of it when they were let go.", "values": [{"quantity": "barrier", "definition": "No saddle was found, in r²SCAN+rVV10. The other methods didn't test that.", "eV": null}, {"quantity": "adsorption energy", "definition": "The energy of the path's start less that of the reactants apart. It's negative where the gas binds. In that state Si19–Cl232 formed already, though none of the step's bonds has parted. Only places near the reacting sites were searched.", "eV": {"r²SCAN+rVV10": -3.42, "HSE06-D3(BJ)": -4.01, "rev-vdW-DF2": -3.34, "RPBE": -2.0}, "agreement": "The slab's 3 methods with dispersion agree on the sign, and span 0.67 eV, or 20% of r²SCAN+rVV10's value. RPBE, without dispersion, has the same sign as r²SCAN+rVV10.", "zero_point_term_to_add_eV": {"r²SCAN+rVV10": 0.06}}], "states": {"about": "All of these are r²SCAN+rVV10's, unless a key names another method. An atom's number is its place in the cell, and a bonded neighbour is any atom within about 1.3 times the sum of the covalent radii, which at a saddle can be a mere contact. Energies count from the surface before the step, with any arriving gas far away. Stiff vibrations are the harmonic ones above 1300 cm⁻¹, of the atoms around the reacting bonds alone. Atoms' moments are Hirshfeld's. A slab's gap and edges are those of the whole thin slab at its k-points, surface states and underside included, so they aren't the material's own. Those points omit Γ, so they can overstate even the slab's gap, and serve only to compare states. Where a molecule has no bound empty level, its LUMO is a state of its box. The dipole is the whole cell's, and is positive where its positive end is on top.", "in_order": [{"state": "the surface before the step", "is": "a minimum", "stiff_vibrations_per_cm": [3015, 3017], "bonded_neighbours_Å": {"Si19": "C2 1.87, C47 1.87, C3 1.87", "C42": "Si75 1.83, Si74 1.84, Si70 1.84"}, "bader_charges_e": {"Si19": 2.2, "C42": -2.34}, "moments_muB": {"cell": 0.0, "C42": -0.54, "Si19": 0.52}, "gap_eV": {"r²SCAN+rVV10": 0.94, "HSE06-D3(BJ)": 1.42}, "band_edges_from_the_vacuum_eV": {"r²SCAN+rVV10": {"highest_filled": -3.8, "lowest_empty": -2.86}, "HSE06-D3(BJ)": {"highest_filled": -4.03, "lowest_empty": -2.61}}, "dipole_e_Å": 2.48}, {"state": "the arriving gas", "is": "a molecule of AlCl₃", "lengths_Å": {"Al231–Cl232": 2.07}, "bonded_neighbours_Å": {"Al231": "Cl233 2.07, Cl234 2.07, Cl232 2.07", "Cl232": "Al231 2.07"}, "bader_charges_e": {"Al231": 2.44, "Cl232": -0.81}, "homo_lumo_gap_eV": {"r²SCAN+rVV10": 6.51, "HSE06-D3(BJ)": 7.14}}, {"state": "the path's start", "is": "a minimum", "energy_eV": -3.42, "lengths_Å": {"Al231–C42": 2.02, "Cl232–Si19": 2.19, "Al231–Cl232": 2.37}, "stiff_vibrations_per_cm": [3018, 3023], "bonded_neighbours_Å": {"Si19": "C2 1.83, C3 1.84, C47 1.85, Cl232 2.19", "C42": "Si70 1.89, Si75 1.89, Si74 1.90, Al231 2.02", "Al231": "C42 2.02, Cl233 2.17, Cl234 2.19, Cl232 2.37, Si70 2.97", "Cl232": "Si19 2.19, Al231 2.37"}, "bader_charges_e": {"Si19": 2.89, "C42": -2.88, "Al231": 2.41, "Cl232": -0.84, "sum over the atoms from the gas": -0.08}, "gap_eV": {"r²SCAN+rVV10": 3.25, "HSE06-D3(BJ)": 3.86}, "dipole_e_Å": 2.04, "other_bonds_since_the_reactants": "Si70–Al231 formed"}, {"state": "the path's end", "is": "no minimum, but the point to which the atoms were dragged", "energy_eV": -3.18, "lengths_Å": {"Al231–C42": 2.0, "Cl232–Si19": 2.13, "Al231–Cl232": 2.87}, "other_bonds_since_the_reactants": "Si70–Al231 formed"}]}, "structures": {"about": "Positions in Å of the reacting groups and the atoms that hold them, with the vacuum along +z. The slab is periodic in its plane, so two bonded atoms may be printed a cell apart. The minima and saddles are r²SCAN+rVV10's.", "the path's start": "C2 4.60 9.82 13.11; C3 7.69 9.77 13.13; Si19 6.13 9.02 12.50; C42 4.60 6.17 10.73; C47 6.14 8.86 10.66; Si70 4.62 4.42 9.99; Si74 3.09 7.08 10.03; Si75 6.13 7.06 10.04; Al231 4.52 5.67 12.68; Cl232 6.07 7.17 13.66; Cl233 2.68 5.27 13.74; Cl234 5.67 4.10 13.69"}, "run_times": ["relaxations with the learned potential PET-MAD and D3(BJ) (230 atoms): 41 s on 8 vCPUs (Intel Xeon).", "r²SCAN+rVV10 relaxation in our DFT code, with the learned potential PET-MAD choosing the steps, 5 runs (230 to 234 atoms): 83 to 812 s each on 16 vCPUs (AMD EPYC).", "r²SCAN+rVV10 single point in our DFT code, with a search for lower electronic states, 7 runs (230 to 234 atoms): 181 to 430 s each on 16 vCPUs (AMD EPYC).", "search for the step's paths with the learned potential PET-MAD and D3(BJ) (234 atoms): 8,278 s on 16 vCPUs (Intel Xeon).", "r²SCAN+rVV10 relaxation of a molecule in our DFT code, with the learned potential PET-MAD choosing the steps (4 atoms): 15 s on 8 vCPUs (AMD EPYC).", "r²SCAN+rVV10 single point of a molecule in our DFT code, with a search for lower electronic states (4 atoms): 17 s on 8 vCPUs (AMD EPYC).", "r²SCAN+rVV10 search for saddles and their ends in our DFT code, with the learned potential PET-MAD choosing the steps (234 atoms): 2,036 s on 16 vCPUs (AMD EPYC).", "rev-vdW-DF2 single point of a molecule in our DFT code, with a search for lower electronic states (4 atoms): 14 s on 8 vCPUs (AMD EPYC).", "RPBE single point of a molecule in our DFT code, with a search for lower electronic states (4 atoms): 5 s on 8 vCPUs (AMD EPYC).", "HSE06-D3(BJ) single point of a molecule in our DFT code, with a search for lower electronic states (4 atoms): 14 s on 8 vCPUs (AMD EPYC).", "rev-vdW-DF2 single point in our DFT code, with a search for lower electronic states, 2 runs (230 to 234 atoms): 90 to 213 s each on 16 vCPUs (AMD EPYC).", "RPBE single point in our DFT code, with a search for lower electronic states, 2 runs (230 to 234 atoms): 82 to 167 s each on 16 vCPUs (AMD EPYC).", "HSE06-D3(BJ) single point in our DFT code, with a search for lower electronic states, 2 runs (230 to 234 atoms): 27 to 33 s each on one H200.", "r²SCAN+rVV10 force constants by finite differences in our DFT code (4 atoms): 72 s on 8 vCPUs (AMD EPYC).", "r²SCAN+rVV10 force constants by finite differences in our DFT code, 2 runs (230 to 234 atoms): 1,485 to 3,460 s each on 16 vCPUs (AMD EPYC).", "search for the lowest product with the learned potential PET-MAD and D3(BJ) (234 atoms): 449 s on 16 vCPUs (AMD EPYC)."]}